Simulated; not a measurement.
{"formula": "ZnMnCrS4", "space_group": "Imma", "property": "surface energy and work function", "of": {"face": "(1 0 1)", "terminations": ["Mn, with Zn at 0.74 Å beneath it as cut", "Zn, with 4 S at 0.80 Å beneath it as cut"]}, "method": {"name": "r²SCAN on a slab", "program": "dft", "known_error": "In our r²SCAN tests on four faces of Fe and Ni, work functions were 0.25 to 1.0 eV too low, and Fe's mean surface energy matched measurement; other magnets' are untested."}, "notes": ["The slab was started in the crystal's magnetic order, and no other was tried at the face.", "The surface stress is rough: in our test on one face of a metal, it went from 0.8 to 1.9 N/m with the mesh and the thickness.", "The moments are sizes, for each element's outermost atoms, however deep those lie. Each is within a sphere whose radius is about 0.4 of its atom's shortest bond, so a change in that bond at the face changes the value by that alone.", "The cut breaks 6.8 Mn–S (2.43 to 2.48 Å) and 4.6 Zn–S (2.33 Å) bonds per nm², for the two new faces together.", "The slab's two sides differ, so its energy and stress are their means, and any pair of numbers is in the order of the terminations.", "The slab is bare and stoichiometric. A learned potential (PET-OMat) chose its cut and starting positions, from which r²SCAN relaxed it, with its middle held. A reconstruction may have been missed, and no other thickness was tried.", "The remaining notes are on the crystal's structure and ground state.", "Without a U, r²SCAN can turn an insulating sulfide or selenide with moments into a metal, as r²SCAN did GaV₄S₈ in our tests, though most such metals had no gap in HSE06 either.", "r²SCAN can give a metal moments that are too large, or that the real one lacks, and can choose the wrong order."], "values": {"mean_surface_energy_J_per_m2": 0.74, "work_function_eV": [2.88, 6.3], "mean_tensile_surface_stress_averaged_over_directions_N_per_m": -0.4, "outer_atoms_move_out_from_slab_middle_A": [{"Mn": -0.17}, {"Zn": -0.95}], "moment_within_spheres_of_topmost_atoms_μB": [{"Mn": 4.08, "Cr": 2.74}, {"Mn": 3.26, "Cr": 2.69}], "their_moment_within_spheres_in_the_crystal_μB": [{"Mn": 3.81, "Cr": 2.75}, {"Mn": 3.81, "Cr": 2.75}]}, "structure": {"cell": {"a": 7.066, "b": 7.106, "c": 10.128}, "sites": [["Zn", "4e", 0, 0.25, 0.6284], ["Mn", "4c", 0.25, 0.25, 0.25], ["Cr", "4a", 0, 0, 0], ["S", "8h", 0, 0.016, 0.2375], ["S", "8i", 0.2312, 0.25, 0.0054]], "relaxed_in": "r²SCAN", "starting_structure": "a calculated one from the Alexandria database", "slab": {"atoms": 28, "thickness_A": 11.6, "surface_cell": {"a": 7.12, "b": 7.12, "gamma": 120.2}}}, "ground_state": {"method": "r²SCAN", "program": "dft", "energy_above_hull_meV_per_atom": 26, "magnetic_order": "ferromagnetic"}, "notes_on_the_results": {"notes": ["Another cut of this face gives 0.63 J/m²."]}, "run_times": {"this_property": ["The learned potential PET-OMat, first guess at the structure, which DFT may not use (14 atoms): 12 s on 4 vCPUs (AMD EPYC).", "The learned potential PET-OMat, screening and relaxations of candidate slabs, 4 runs (at most 96 atoms): from 95 s (1 face) to 7.8 min (12 faces) on 16 vCPUs, summing to 17 min.", "r²SCAN relaxation in a fixed cell, 6 runs (spin-polarised, cell with vacuum): from 1.9 min (28 atoms, 36 k-points, 6 steps) to 7.8 min (56 atoms, 18 k-points, 6 steps) on 16 vCPUs, summing to 23 min.", "r²SCAN single point, 11 runs (spin-polarised): from 56 s (14 atoms, 768 k-points) to 5.2 min (28 atoms, 480 k-points) on 16 vCPUs, summing to 30 min.", "Together these used 19 vCPU-hours.", "These runs were for 6 cuts of its faces together."]}}